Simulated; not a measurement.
{"material": "amorphous SiO₂/largely crystalline HfO₂ with an oxide layer of 75% Mo and 25% Pa", "family": "dipole layers between amorphous silica and largely crystalline hafnia", "design": {"dopant": "Pa", "codopant": "Mo", "share": 75}, "added_cations_1e14_per_cm2": {"Mo": 5.44, "Pa": 1.81}, "method": "Learned potentials made this structure. NEP89 quenched the two films, and PET-MAD relaxed them, and then, with every mass set to 25 u, melted the middle of the stack at 5000 K, held it at 3200 K for 4.5 ps, cooled it to 1400 K in 9 ps and then to 100 K, and relaxed it. r²SCAN at 500 eV (PAW, Γ point, dipole correction) then relaxed it for up to 12 steps, towards 0.12 eV/Å. Atoms tagged 0 stayed where the potentials put them, and those tagged 2 moved as one body. The undoped stacks' and crystalline oxides' values were calculated beforehand in the DFT code, with the same PAW files. A threshold shift is the vacuum step of a blank, which is the same stack with a layer of HfO₂, less this stack's.", "check_against_measurements": "This method missed its check: for six elements, differences between mean shifts were 0.32 V off, where 0.25 was allowed and predicting no change gives 0.44. That supports a large change's direction, and not its size. The other quantities are unchecked. No measured shift was compared for Mo. No measured shift was compared for Pa.", "limits": "There is no silicon channel, gate metal or fixed charge, and the layer was put at the interface by hand. The potentials have no explicit long-range electrostatics. PET-MAD's energies favour large dipoles more than r²SCAN's do, so it probably exaggerates differences between layers. The slab's free faces can set its gap. The melt's height is fixed by an assumed volume for each oxide, which the added thickness mostly repeats.", "note": "This is one small glass. Its step scatters from glass to glass by 0.6 to 1.2 V, depending on the layer, so only the mean of many is a prediction. A state's shares are as the DFT code divides it among the atoms, and another division would give other shares.", "zero_of_the_shifts": "The blank only adds HfO₂ to HfO₂, which should shift nothing, yet its vacuum step lies 0.26 ± 0.05 V from that of the stack with no layer, for an unknown cause. So the zero of these shifts is unsure by about that much, and those from the blank were mostly more negative than the measured ones. This layer's mean shift is negative from the blank and positive from the stack with no layer, so the calculation doesn't show which way it moves a threshold.", "threshold_shift_of_all_cells_V": {"mean": -0.238, "standard_error": 0.08, "cells": 124, "mean_from_the_stack_with_no_layer": 0.026}, "r2SCAN": {"vacuum_step_hafnia_less_silica_eV": -1.716, "slab_gap_eV": 1.913, "highest_filled_state_shares": {"Si": 0.0, "O": 0.94, "Hf": 0.05, "Pa": 0.01, "Mo": 0.0}, "lowest_empty_state_shares": {"Si": 0.0, "O": 0.36, "Hf": 0.04, "Pa": 0.0, "Mo": 0.6}, "threshold_shift_V": -0.306, "largest_force_left_eV_per_angstrom": 0.434, "dopants": {"Mo": {"effective_coordination_number": 4.19, "oxygen_bond_angstrom": 1.806, "share_of_its_oxygens_on_Si": 0.19, "share_of_its_oxygens_on_Hf": 0.56}, "Pa": {"effective_coordination_number": 5.5, "oxygen_bond_angstrom": 2.203, "share_of_its_oxygens_on_Si": 0.36, "share_of_its_oxygens_on_Hf": 0.55}}, "Si_O_Si_bridges": 42, "oxygens_on_one_Si": 12, "O_O_bonds": 0}, "structure_from_the_learned_potentials": {"cell_angstrom": [10.5, 10.5, 31.0], "elements": "Si O Si O Si O Si Si O O O Si O Si O O O Si O O O O Si O Si O O O O Si O O O O O O Si Si Si Si Si O O O O O Si O O O O O O O O O Si O O O Si Si O O O Si O Si O O Si Si O O Hf Hf O O Hf O Hf O O O O Hf Hf O Hf O Hf O O Hf O O O O O Hf O Hf O O O O Hf O O O O Hf O O Hf O O Hf Hf O O Hf O Hf Hf O Hf O O O Hf O O O Hf O O O O O O Hf Hf O O O Pa O O O Mo O O O Mo Pa O O O O O Mo O O Mo O O O Mo Mo O O O O O", "tags": "0101000011111101111111011001100100101110100001111000001000010100110100101212211221211221122211122111212111112212111122111222121212212212221212221111111111111111111111111111111", "positions_angstrom": [[3.743, 9.258, 7.536], [4.598, 3.99, 11.216], [0.996, 9.025, 6.694], [5.136, 2.774, 13.571], [5.669, 6.847, 7.702], [3.729, 0.395, 7.749], [1.188, 6.043, 6.375], [9.689, 3.949, 6.144], [7.213, 9.991, 12.077], [1.027, 7.41, 12.662], [1.857, 4.92, 11.921], [8.722, 1.481, 9.544], [1.53, 7.004, 10.152], [1.285, 3.621, 11.089], [6.398, 7.084, 9.127], [7.963, 6.286, 14.062], [9.189, 1.245, 15.815], [7.941, 5.503, 12.643], [0.371, 4.37, 9.987], [9.167, 0.43, 10.659], [9.196, 4.515, 12.444], [0.266, 2.65, 11.932], [3.985, 4.706, 6.496], [8.058, 2.041, 12.799], [2.359, 0.081, 14.696], [5.349, 4.508, 5.57], [6.988, 3.467, 7.404], [8.648, 2.876, 10.37], [1.554, 1.543, 14.964], [10.188, 5.199, 8.809], [9.614, 4.097, 7.771], [9.698, 9.168, 12.414], [8.946, 6.193, 9.094], [3.477, 3.138, 6.735], [3.44, 7.068, 11.947], [4.702, 2.614, 8.816], [5.171, 4.177, 12.726], [6.999, 6.271, 15.381], [4.178, 2.64, 10.397], [4.295, 1.884, 7.432], [9.122, 2.948, 11.95], [2.595, 9.152, 6.387], [4.532, 5.652, 7.747], [8.241, 4.316, 5.438], [0.747, 9.041, 8.305], [4.89, 1.407, 11.22], [1.938, 6.511, 11.657], [8.36, 8.58, 10.09], [2.519, 2.729, 10.481], [8.18, 1.117, 6.4], [0.695, 7.567, 6.028], [9.844, 1.242, 8.409], [0.072, 10.287, 6.206], [0.232, 5.026, 5.557], [1.404, 9.415, 10.894], [2.716, 5.594, 5.971], [6.854, 4.629, 6.253], [5.634, 1.477, 6.62], [7.288, 1.22, 8.811], [6.713, 4.502, 12.526], [9.772, 1.103, 6.758], [8.587, 9.606, 11.324], [5.046, 8.304, 7.199], [3.22, 8.6, 8.929], [7.748, 6.546, 11.431], [7.836, 7.062, 9.905], [6.85, 6.189, 6.762], [1.706, 8.526, 9.551], [0.929, 5.877, 7.986], [10.278, 2.436, 5.96], [0.803, 9.002, 12.371], [7.044, 1.832, 7.315], [1.574, 1.396, 21.82], [3.032, 3.039, 23.549], [3.015, 2.875, 21.424], [1.783, 6.531, 25.136], [5.886, 4.786, 25.559], [6.897, 1.26, 21.417], [7.78, 9.824, 21.36], [0.636, 4.782, 25.562], [1.784, 3.033, 25.135], [1.443, 4.886, 21.973], [8.281, 3.033, 23.55], [9.442, 4.749, 21.951], [5.767, 2.271, 17.186], [9.695, 8.281, 24.031], [7.033, 3.034, 25.136], [1.427, 6.35, 19.993], [2.347, 10.102, 18.269], [0.639, 8.282, 25.556], [4.446, 8.285, 24.031], [5.56, 10.035, 23.746], [9.619, 3.306, 20.008], [2.942, 6.774, 21.503], [5.24, 4.906, 18.005], [0.638, 1.284, 25.558], [8.28, 6.536, 23.549], [9.4, 1.258, 21.608], [9.426, 8.264, 21.88], [2.798, 10.004, 21.392], [3.079, 4.787, 25.508], [7.941, 6.626, 21.448], [0.309, 6.53, 23.746], [6.85, 8.215, 21.85], [6.397, 9.162, 17.2], [7.733, 0.821, 18.11], [5.494, 4.837, 20.101], [4.079, 8.345, 21.964], [0.311, 3.034, 23.745], [3.03, 10.033, 23.548], [6.916, 4.829, 21.619], [9.696, 4.782, 24.032], [1.527, 8.303, 21.672], [6.755, 6.537, 19.652], [7.994, 2.98, 21.349], [0.782, 1.325, 17.873], [8.33, 1.287, 25.507], [1.782, 10.032, 25.133], [4.652, 9.426, 16.068], [3.657, 3.684, 16.015], [4.192, 1.218, 21.86], [9.696, 1.284, 24.032], [5.888, 1.284, 25.561], [7.032, 6.534, 25.134], [0.397, 1.561, 20.25], [3.08, 8.284, 25.506], [0.14, 8.133, 20.168], [3.08, 1.285, 25.501], [0.656, 10.101, 19.855], [8.327, 4.785, 25.504], [4.446, 4.785, 24.032], [6.778, 3.166, 19.72], [8.331, 8.284, 25.508], [8.28, 10.035, 23.55], [7.419, 7.843, 18.297], [5.56, 3.034, 23.747], [3.031, 6.534, 23.549], [5.889, 8.286, 25.558], [6.239, 9.946, 19.837], [0.307, 10.033, 23.746], [8.896, 9.182, 16.796], [4.448, 1.284, 24.03], [7.034, 10.034, 25.137], [5.559, 6.536, 23.744], [1.249, 8.126, 18.2], [3.342, 8.023, 14.679], [6.071, 0.966, 12.997], [6.535, 0.108, 15.189], [4.118, 4.812, 21.807], [3.968, 0.185, 14.453], [2.759, 6.972, 18.312], [2.877, 0.938, 19.729], [1.518, 9.914, 13.497], [2.266, 5.617, 17.462], [0.293, 4.808, 20.622], [5.472, 1.274, 19.541], [5.316, 8.649, 12.918], [7.737, 6.639, 16.768], [4.31, 3.11, 19.856], [2.295, 9.88, 16.161], [4.244, 0.102, 17.631], [4.426, 7.327, 13.531], [9.551, 6.239, 20.025], [4.539, 5.406, 13.562], [5.237, 3.835, 16.6], [6.456, 4.712, 15.476], [8.655, 8.767, 19.596], [3.908, 6.303, 19.709], [0.309, 1.95, 16.251], [7.829, 0.018, 16.583], [5.748, 7.303, 15.134], [3.127, 8.891, 19.666], [1.504, 3.409, 19.994], [0.122, 3.603, 16.354], [3.879, 7.859, 17.248]]}, "structure_after_r2SCAN": {"cell_angstrom": [10.5, 10.5, 31.0], "elements": "Si O Si O Si O Si Si O O O Si O Si O O O Si O O O O Si O Si O O O O Si O O O O O O Si Si Si Si Si O O O O O Si O O O O O O O O O Si O O O Si Si O O O Si O Si O O Si Si O O Hf Hf O O Hf O Hf O O O O Hf Hf O Hf O Hf O O Hf O O O O O Hf O Hf O O O O Hf O O O O Hf O O Hf O O Hf Hf O O Hf O Hf Hf O Hf O O O Hf O O O Hf O O O O O O Hf Hf O O O Pa O O O Mo O O O Mo Pa O O O O O Mo O O Mo O O O Mo Mo O O O O O", "tags": "0101000011111101111111011001100100101110100001111000001000010100110100101212211221211221122211122111212111112212111122111222121212212212221212221111111111111111111111111111111", "positions_angstrom": [[3.743, 9.258, 7.536], [4.588, 3.975, 11.182], [0.996, 9.025, 6.694], [5.332, 2.856, 13.511], [5.669, 6.847, 7.702], [3.729, 0.395, 7.749], [1.188, 6.043, 6.375], [9.689, 3.949, 6.144], [7.18, 10.046, 11.88], [1.008, 7.402, 12.638], [1.821, 4.913, 11.92], [8.724, 1.516, 9.529], [1.467, 6.995, 10.121], [1.251, 3.618, 11.091], [6.398, 7.084, 9.127], [8.055, 6.389, 14.037], [9.004, 1.586, 15.712], [7.98, 5.654, 12.596], [0.359, 4.364, 9.982], [9.205, 0.496, 10.662], [9.138, 4.553, 12.416], [0.213, 2.673, 11.936], [3.985, 4.706, 6.496], [7.984, 2.092, 12.72], [2.304, 0.135, 14.555], [5.349, 4.508, 5.57], [6.988, 3.467, 7.404], [8.624, 2.925, 10.324], [1.464, 1.55, 14.87], [10.188, 5.199, 8.809], [9.614, 4.097, 7.771], [9.633, 9.11, 12.307], [8.946, 6.193, 9.094], [3.477, 3.138, 6.735], [3.406, 7.043, 11.817], [4.702, 2.614, 8.816], [5.188, 4.249, 12.662], [7.003, 6.36, 15.283], [4.129, 2.644, 10.37], [4.295, 1.884, 7.432], [9.077, 2.995, 11.91], [2.595, 9.152, 6.387], [4.532, 5.652, 7.747], [8.241, 4.316, 5.438], [0.747, 9.041, 8.305], [4.794, 1.398, 11.202], [1.891, 6.496, 11.615], [8.371, 8.676, 9.9], [2.48, 2.727, 10.474], [8.18, 1.117, 6.4], [0.695, 7.567, 6.028], [9.844, 1.242, 8.409], [0.072, 10.287, 6.206], [0.232, 5.026, 5.557], [1.391, 9.403, 10.866], [2.716, 5.594, 5.971], [6.854, 4.629, 6.253], [5.634, 1.477, 6.62], [7.288, 1.22, 8.811], [6.637, 4.829, 12.377], [9.772, 1.103, 6.758], [8.582, 9.631, 11.198], [5.046, 8.304, 7.199], [3.22, 8.6, 8.929], [7.912, 6.753, 11.422], [7.867, 7.133, 9.85], [6.85, 6.189, 6.762], [1.701, 8.514, 9.535], [0.929, 5.877, 7.986], [10.278, 2.436, 5.96], [0.744, 8.98, 12.313], [7.044, 1.832, 7.315], [1.51, 0.995, 21.622], [2.993, 2.634, 23.231], [2.998, 2.414, 21.075], [1.744, 6.126, 24.817], [5.847, 4.38, 25.241], [6.871, 0.873, 21.017], [7.807, 9.428, 21.092], [0.598, 4.377, 25.244], [1.745, 2.628, 24.817], [1.359, 4.617, 21.678], [8.242, 2.627, 23.232], [9.383, 4.372, 21.63], [6.155, 2.001, 16.727], [9.656, 7.876, 23.713], [6.994, 2.628, 24.818], [1.394, 5.935, 19.568], [2.28, 9.94, 18.035], [0.6, 7.877, 25.238], [4.407, 7.88, 23.713], [5.522, 9.63, 23.428], [9.604, 2.924, 19.731], [2.865, 6.347, 21.186], [5.304, 4.49, 17.746], [0.6, 0.878, 25.24], [8.241, 6.131, 23.231], [9.352, 0.856, 21.363], [9.411, 7.906, 21.538], [2.729, 9.645, 21.123], [3.041, 4.382, 25.189], [7.916, 6.208, 21.152], [0.27, 6.125, 23.428], [6.864, 7.836, 21.585], [6.43, 9.257, 16.914], [7.843, 0.554, 18.095], [5.468, 4.439, 19.83], [3.998, 7.908, 21.654], [0.272, 2.628, 23.427], [2.991, 9.628, 23.23], [6.862, 4.414, 21.349], [9.657, 4.376, 23.714], [1.488, 7.897, 21.244], [6.632, 6.188, 19.471], [8.005, 2.615, 21.044], [0.627, 1.133, 17.658], [8.292, 0.882, 25.189], [1.743, 9.627, 24.814], [4.682, 9.443, 15.811], [3.838, 3.295, 15.771], [4.175, 0.762, 21.503], [9.657, 0.879, 23.714], [5.849, 0.878, 25.243], [6.993, 6.129, 24.816], [0.378, 1.188, 19.989], [3.042, 7.878, 25.188], [0.093, 7.739, 19.776], [3.041, 0.88, 25.182], [0.542, 9.732, 19.503], [8.288, 4.38, 25.186], [4.407, 4.38, 23.714], [6.802, 2.821, 19.406], [8.292, 7.879, 25.189], [8.241, 9.63, 23.232], [6.977, 7.804, 18.322], [5.521, 2.629, 23.429], [2.992, 6.129, 23.231], [5.85, 7.881, 25.24], [6.234, 9.433, 19.543], [0.268, 9.627, 23.428], [9.003, 9.473, 16.162], [4.409, 0.878, 23.712], [6.995, 9.629, 24.818], [5.52, 6.13, 23.426], [1.365, 7.87, 17.916], [3.375, 8.112, 14.493], [6.056, 0.956, 12.877], [6.493, 0.066, 14.878], [4.042, 4.408, 21.458], [3.909, 0.265, 14.269], [2.905, 6.797, 17.97], [2.564, 0.776, 19.511], [1.422, 9.938, 13.414], [2.562, 5.53, 16.938], [0.272, 4.46, 20.3], [5.61, 0.916, 19.184], [5.377, 8.546, 12.669], [7.571, 6.781, 16.725], [4.353, 2.661, 19.564], [2.325, 9.853, 15.977], [4.247, 0.072, 17.482], [4.424, 7.317, 13.362], [9.501, 5.863, 19.733], [4.427, 5.392, 13.513], [5.432, 3.562, 16.254], [6.509, 4.783, 15.312], [8.598, 8.387, 19.262], [3.91, 6.037, 19.388], [0.207, 2.009, 16.144], [7.775, 0.103, 16.376], [5.749, 7.346, 14.938], [3.22, 8.793, 19.363], [1.484, 3.081, 19.735], [0.201, 3.65, 16.423], [4.094, 7.808, 17.07]]}, "run_times": ["melt and quench of 2 cells with the learned potential PET-MAD, 64 runs (175 atoms): 2,319 to 5,600 s each on 4 vCPUs (AMD EPYC, Intel Xeon).", "r²SCAN relaxation, 127 runs (175 atoms): 278 to 2,631 s each on 16 vCPUs (AMD EPYC, Intel Xeon).", "HSE06 single point, 4 runs (175 atoms): 526 to 1,227 s each on 16 vCPUs (AMD EPYC, Intel Xeon)."]}